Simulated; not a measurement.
{"formula": "RbV2SbO8", "space_group": "Pnma", "property": "Bader charges", "method": {"name": "r²SCAN, with Bader's analysis of the density", "program": "our DFT code", "known_error": "In our tests on over 100 crystals, our DFT code's and VASP's mean charges of an element differed by 0.01 e in the median, and by about 0.3 e at most, in perchlorates, where our DFT code's match a calculation with all the electrons."}, "notes": ["Sites are numbered by element in the order of the structure's list, and are given only where an element's atoms differ by 0.05 e or more.", "A Bader charge is not an oxidation state: in a salt it's usually smaller, and in an alloy it also counts how the atoms share the space.", "Our own script averages the atoms' charges, and gives any maximum of the density on a bond between two like atoms of a non-metal or metalloid to those atoms.", "The values leave out spin–orbit coupling.", "The remaining notes are on the crystal's structure and ground state.", "In a chromate or an alkali metal's vanadate, the gap in r²SCAN can be too wide, as four were by 15 to 23% in our tests."], "values": {"mean_charges_e": {"Rb": 0.9, "V": 2.28, "Sb": 3.19, "O": -1.08}, "charges_of_unlike_sites_e": {"O1": -0.84, "O2": -1.15, "O3": -0.87, "O4": -1.12, "O5": -1.17, "O6": -1.16}, "mean_basin_volumes_Å3": {"Rb": 25.4, "V": 7.6, "Sb": 8.8, "O": 16.2}}, "structure": {"cell": {"a": 14.912, "b": 5.563, "c": 8.754}, "sites": [["Rb", "4c", 0.1118, 0.25, 0.0511], ["V", "4c", 0.2164, 0.25, 0.4823], ["V", "4c", 0.4784, 0.25, 0.7952], ["Sb", "4c", 0.3752, 0.25, 0.1734], ["O", "4c", 0.1315, 0.25, 0.3718], ["O", "4c", 0.3156, 0.25, 0.3744], ["O", "4c", 0.3945, 0.25, 0.6801], ["O", "4c", 0.4448, 0.25, 0.9827], ["O", "8d", 0.0437, 0.5022, 0.7561], ["O", "8d", 0.2105, 0.508, 0.5978]], "relaxed_in": "r²SCAN", "starting_structure": "a measured one from the Crystallography Open Database"}, "ground_state": {"method": "r²SCAN", "program": "our DFT code", "energy_above_hull_meV_per_atom": 0, "magnetic_order": "none"}, "run_times": {"this_property": ["Our DFT code, r²SCAN single point with Bader charges (48 atoms, 60 k-points): 36 s on 16 vCPUs (AMD EPYC)."]}}